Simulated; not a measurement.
{"property": "XPS core-level shifts at a defect", "host": "wurtzite GaN", "formula": "GaN", "space_group": "P6_3mc", "defect": "Al on a site of Ga next to an interstitial F", "symbol": "Al_Ga–F_i(+1)", "charge": 1, "series": ["Core-level shifts of Al in wurtzite GaN", "Core-level shifts of F in wurtzite GaN"], "method": "Every value is calculated by DFT, and not measured, in the plane-wave PAW program VASP 6.6.1. The cell has 156 sites, on a lattice from r²SCAN in our DFT code, with one mean-value k-point, a cutoff of 410 eV, a finer grid for the density than usual and the PAW files Al_GW, F, Ga_d_GW and N. The start is the lowest state of this charge in an earlier search of many sites, shapes and spins, in r²SCAN and HSE06. Its relaxation is in the meta-GGA r²SCAN, as a closed shell. That state's bonds, charges and core levels are used to choose at most three atoms, within 5.5 Å of the defect. On that structure, r²SCAN, the screened hybrid HSE06 and the GGA PBEsol give each one's binding energy as the difference of two total energies (ΔSCF), without and with a whole core hole. Its electron leaves the cell, the valence electrons relax, and the atoms and the other core electrons are held. The hole has no spin, and there is no spin–orbit coupling. Such an energy holds a constant of the PAW file, so only its shift is given, from a reference in the same supercell. Our own code aligns each cell with the perfect one by its far atoms' core levels, and takes out the potential of a charged defect's images, as Kumagai and Oba's point charges (Phys. Rev. B 89, 195205) in the crystal's calculated static permittivity. Bader charges are from critic2, with the smooth valence density summed in the whole density's basins, so they can differ from all-electron ones. The warm-ups start from neutral atoms' density, which in a charged cell draws a harmless warning from VASP's mixer (BRMIX).", "definitions": "A positive shift is to a higher binding energy. It's that between two peaks of one sample, with one Fermi level, in the limit of few defects. A defect that moves the Fermi level also moves all the peaks together, which isn't counted. A charged defect's own potential is counted, with no screening by free carriers or by a nearby defect of the other sign. The initial-state part is from the Kohn–Sham core level in the ground state, and the screening part is the rest, which is negative where the electrons screen the hole better than at the reference. The final state is the one that an SCF with a closed shell reached, and there are no satellites, widths or intensities. Few atoms lie beside a dilute defect, so a shift doesn't show that its peak could be seen. A small v is a vacancy.", "lab_check": "This method missed its lab check, whose mark was a mean miss of 25%. On 36 shifts of a host's atom with one or two known bonds changed, r²SCAN's mean miss was 0.63 eV, or 56% of the measured shifts' mean size (59% in HSE06 and 52% in PBEsol). Of the 34 that were measured at 0.3 eV or more, it gave 33 the right sign and 1 almost no shift, but it gave the smaller shift of Si–H in silicon the wrong sign. All are lines of O, C, Si, Ge or As, so no metal's line was checked, and none was measured at a lone defect in a bulk crystal. They are of the same bond at a surface, at an interface or in a film, where its strain, screening and charge differ. Our shift was too large in 13 of the 14 where our defect was charged (mostly O–H), and too small in 15 of the 22 where it was neutral. On 6 shifts between two forms of a guest, mostly in heavily doped or implanted samples, r²SCAN's mean miss was 2.55 eV (89%), with every sign right. Most of that miss is from two shifts in SiO₂ between forms of opposite charge, which it made about 2.5 times too large.", "known_error": "In our tests in r²SCAN, a cell about twice as large moved 35 shifts at 16 charged defects by a mean 0.02 eV (1.5% of their mean size) and at most 0.08, and 12 shifts at 6 neutral ones by a mean 0.04 eV (6%) and at most 0.15, at a deep defect in silicon. A cutoff of 600 eV with harder PAW files for the light elements moved 20 shifts by a mean 0.01 eV (0.7%). Like atoms' core levels in the perfect cells differ by up to 0.04 eV, and mostly by under 0.01, so a shift of under 0.1 eV means little. Searching 61 defects again, with three times the random moves, found a lower state at 7 of their 183 stable charges (4%).", "notes": ["In our tests on a few gas molecules, the frozen core of this PAW file for Al put two Al 2p shifts a mean 0.15 eV (12%) off all-electron ΔSCF's in PySCF."], "lines": [{"line": "Al 2p", "atom": "Al1", "which": "the defect's own Al", "neighbours_in_r²SCAN": "1 F at 1.79 Å and 3 N at 1.85 to 1.87 Å", "Bader_charge_in_r²SCAN_e": 2.43, "against": "the line of Al_Ga(0) in the same crystal", "shift_eV": {"r²SCAN": 1.03, "HSE06": 1.05, "PBEsol": 0.98}, "agreement_between_methods": "The three methods agree on the sign. They span 0.07 eV, or 7% of their mean size.", "parts_in_r²SCAN_eV": {"initial_state": 0.99, "screening": 0.04}, "alignment_and_images_included_in_r²SCAN_eV": 0.37, "reference_sites_in_r²SCAN": [{"neighbours": "4 N at 1.89 to 1.90 Å", "Bader_charge_e": 2.41}]}, {"line": "F 1s", "atom": "F2", "which": "the defect's own F", "neighbours_in_r²SCAN": "1 N at 1.54 Å and 1 Al at 1.79 Å", "Bader_charge_in_r²SCAN_e": -0.61, "against": "the line of F_N(+2) in the same crystal", "note": "With the hole the lowest empty level lies only 0.17 eV in PBEsol above the highest filled one, at this k-point, and the far atoms feel only part of the charge that they do of a hole in the perfect crystal (68% in PBEsol). So some charge may have fallen towards that hole, or another final state may lie close by, and this shift is less sure.", "shift_eV": {"r²SCAN": 0.06, "HSE06": 0.19, "PBEsol": 0.09}, "agreement_between_methods": "The three methods don't settle the sign, as at least one is within 0.1 eV of zero. They span 0.13 eV, or 115% of their mean size.", "parts_in_r²SCAN_eV": {"initial_state": 0.22, "screening": -0.16}, "alignment_and_images_included_in_r²SCAN_eV": -0.29, "reference_sites_in_r²SCAN": [{"neighbours": "4 Ga at 2.19 to 2.28 Å", "Bader_charge_e": -0.83}]}, {"line": "N 1s", "atom": "N3", "which": "the N whose bonds the defect changes most, or one of several such, which is on or near a site of its own, 1.5 Å from the nearest part of the defect", "neighbours_in_r²SCAN": "1 F at 1.54 Å and 3 Ga at 1.96 to 2.02 Å", "Bader_charge_in_r²SCAN_e": -0.8, "against": "the line of N in the perfect crystal", "no_value": {"r²SCAN": "With the core hole, the far atoms feel about half of the usual charge or less, by a rough test of ours. So unless a filled defect level is only polarised, the valence band may have given the defect much of an electron, leaving a hole spread over the cell, whose energy this cell can't give."}}], "structure_in_r²SCAN": {"shape": "One Al lies 0.72 Å from a 4-fold site of Ga, with 1 F at 1.79 Å and 3 N at 1.85 to 1.87 Å. One F lies between the sites, with 1 N at 1.54 Å and 1 Al at 1.79 Å. Those two atoms are 1.79 Å apart.", "largest_force_eV_per_Å": 0.03, "nearest_and_most_shifted_atoms": {"columns": "atom, x, y and z (Å from the defect's middle), Bader charge (e), and initial-state shift (eV; Al 2p, F 1s, Ga 2p and N 1s) from its own site in the perfect crystal, or for one of the defect's own atoms from its reference", "rows": ["Al1 -0.177 0.084 -0.874 +2.43 +0.99", "F2 0.177 -0.084 0.875 -0.61 +0.22", "N3 -0.214 0.103 2.349 -0.80 +2.78", "N4 -1.783 -0.825 -0.880 -1.83 +0.13", "N5 -0.192 1.932 -0.886 -1.82 +0.11", "N6 1.442 -0.851 -0.958 -1.78 -0.01", "Ga7 1.521 -0.898 2.618 +1.64 +0.64", "N8 -0.188 0.089 -3.302 -1.71 +0.63", "Ga9 -0.193 2.058 2.551 +1.62 +0.58", "Ga10 -1.862 -0.873 -2.839 +1.61 +0.44", "Ga11 -0.190 2.020 -2.843 +1.60 +0.43", "Ga12 -1.898 -0.887 2.538 +1.62 +0.59", "Ga13 1.496 -0.881 -2.879 +1.61 +0.34", "N14 2.969 0.078 1.803 -1.60 +0.48", "N15 1.401 -2.637 1.799 -1.60 +0.48", "Ga16 2.969 0.075 -0.170 +1.63 +0.36", "Ga17 -0.187 0.092 -5.318 +1.61 +0.47"]}, "references": {"Al_Ga(0)": "One Al lies on a 4-fold site of Ga, with 4 N at 1.89 to 1.90 Å.", "F_N(+2)": "One F lies on a 4-fold site of N, with 4 Ga at 2.19 to 2.28 Å."}, "primitive_cell_Å": ["3.1839 0.0000 0.0000", "-1.5920 2.7574 0.0000", "0.0000 0.0000 5.1846"], "supercell_matrix": [[3, -1, 1], [-2, -3, 2], [1, -2, -2]], "nearest_image_Å": 12.6}, "run_times": ["r²SCAN relaxation in VASP, with core levels and a triplet's single point, 3 runs (156 to 157 atoms): 1,129 to 1,434 s each on 16 vCPUs (AMD EPYC).", "r²SCAN relaxation of the perfect cell in VASP, with core levels (156 atoms): 701 s on 16 vCPUs (AMD EPYC).", "r²SCAN single point in VASP, and its Bader charges in critic2, 4 runs (156 to 157 atoms): 605 to 791 s each on 16 vCPUs (AMD EPYC, Intel Xeon).", "r²SCAN single points without a core hole and with each, in VASP, from a semilocal warm-up, 4 runs (156 to 157 atoms): 733 to 2,373 s each on 16 vCPUs (AMD EPYC).", "HSE06 single point without a core hole, in VASP, from a semilocal warm-up, 4 runs (156 to 157 atoms): 2,400 to 3,532 s each on 16 vCPUs (AMD EPYC).", "HSE06 single point with a core hole, in VASP, from a semilocal warm-up, 5 runs (156 to 157 atoms): 1,786 to 3,754 s each on 16 vCPUs (AMD EPYC, Intel Xeon).", "PBEsol single points without a core hole and with each, in VASP, from a semilocal warm-up, 4 runs (156 to 157 atoms): 486 to 1,345 s each on 16 vCPUs (AMD EPYC).", "PBEsol single point without a core hole, in VASP, from a semilocal warm-up (156 atoms): 181 s on 16 vCPUs (Intel Xeon)."]}